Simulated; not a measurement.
{"formula": "Y2IrPdC", "space_group": "P4/mmm", "property": "Bader charges", "method": {"name": "r²SCAN, with Bader's analysis of the density", "program": "our DFT code", "known_error": "In our tests on over 100 crystals, our DFT code's and VASP's mean charges of an element differed by 0.01 e in the median, and by about 0.3 e at most, in perchlorates, where our DFT code's match a calculation with all the electrons."}, "notes": ["A Bader charge is not an oxidation state: in a salt it's usually smaller, and in an alloy it also counts how the atoms share the space.", "Our own script averages the atoms' charges, and gives any maximum of the density on a bond between two like atoms of a non-metal or metalloid to those atoms.", "Electrons between the atoms, as in an electride, count as an atom's unless the density has a maximum there.", "The values leave out spin–orbit coupling."], "values": {"mean_charges_e": {"Y": 1.79, "Ir": -0.75, "Pd": -1.38, "C": -1.44}, "mean_basin_volumes_Å3": {"Y": 15.0, "Ir": 24.5, "Pd": 28.4, "C": 11.6}}, "structure": {"cell": {"a": 4.978, "c": 3.809}, "sites": [["Y", "2e", 0, 0.5, 0.5], ["Ir", "1a", 0, 0, 0], ["Pd", "1c", 0.5, 0.5, 0], ["C", "1b", 0, 0, 0.5]], "relaxed_in": "r²SCAN", "starting_structure": "a calculated one from the Alexandria database"}, "ground_state": {"method": "r²SCAN", "program": "our DFT code", "energy_above_hull_meV_per_atom": 13, "magnetic_order": "none"}, "run_times": {"this_property": ["Our DFT code, r²SCAN single point with Bader charges (5 atoms, 882 k-points): 14 s on 4 vCPUs (AMD EPYC)."]}}